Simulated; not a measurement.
{"material": "amorphous P₁₅Ge₅Te₄₅Se₃₅", "nominal_atomic_percent": {"Ge": 5.0, "P": 15.0, "Se": 35.0, "Te": 45.0}, "how_its_cells_were_made": "A learned potential (a NEP) cooled 6 melts of about 100 atoms (starting temperature 1200 K) at 0.7 K/ps, under 0.3 GPa, and another, PET-MAD, annealed them. VASP, in r²SCAN+rVV10 without spin, then relaxed each glass's atoms and volume at 0 K. The melts were cooled under a load, which was chosen to bring six trial glasses near their measured densities. So fast a quench leaves more disorder than a real glass has, and the composition may really crystallise or unmix.", "cell": "Number 4 of 6. One cell's values scatter about the glass's.", "atoms_in_the_cell": {"Ge": 5, "P": 16, "Se": 36, "Te": 46}, "structure": {"method": "A learned potential's quench, last relaxed in r²SCAN+rVV10 by our DFT code.", "cubic_cell_side_angstrom": 14.919, "positions_angstrom": {"Ge": [[1.48, 9.59, 10.07], [13.11, 1.41, 9.89], [4.86, 14.55, 6.46], [0.52, 2.07, 8.04], [9.53, 12.14, 5.13]], "P": [[5.76, 2.11, 8.82], [11.68, 7.63, 7.53], [3.58, 9.4, 7.64], [9.34, 5.3, 5.71], [6.23, 8.95, 9.62], [2.15, 13.82, 8.41], [3.63, 13.45, 3.81], [10.2, 4.01, 4.04], [4.52, 7.83, 1.57], [11.13, 4.18, 8.3], [8.78, 1.05, 4.17], [1.36, 7.09, 12.43], [11.34, 5.62, 6.59], [10.89, 5.79, 9.89], [7.67, 2.1, 9.96], [3.83, 9.86, 4.34]], "Se": [[6.58, 2.89, 11.77], [8.22, 13.21, 6.76], [14.45, 3.4, 9.75], [13.94, 14.85, 11.6], [2.8, 7.84, 9.16], [2.89, 0.21, 5.21], [1.28, 3.24, 6.13], [10.79, 2.01, 4.94], [10.86, 8.73, 0.64], [0.07, 6.38, 14.19], [8.01, 3.15, 3.6], [2.62, 11.71, 4.99], [13.19, 8.58, 6.15], [5.79, 13.35, 4.65], [0.55, 10.62, 8.18], [7.1, 11.08, 9.52], [8.15, 7.75, 9.46], [6.36, 1.45, 6.74], [9.45, 0.11, 2.22], [13.71, 0.47, 7.77], [2.66, 8.48, 5.75], [8.96, 3.86, 7.46], [2.8, 9.11, 2.44], [4.37, 13.22, 8.38], [2.16, 5.49, 1.77], [12.83, 4.59, 5.38], [5.7, 8.56, 7.43], [2.5, 1.12, 8.97], [10.83, 1.77, 10.16], [12.84, 14.05, 2.76], [11.38, 4.59, 11.75], [4.87, 6.89, 12.74], [7.6, 14.73, 10.21], [3.08, 11.03, 11.09], [14.84, 8.71, 11.65], [12.92, 6.69, 9.21]], "Te": [[10.79, 4.83, 0.81], [12.33, 10.57, 13.13], [12.02, 12.74, 5.5], [4.39, 4.6, 13.83], [9.15, 7.45, 2.09], [5.67, 6.97, 3.68], [8.69, 3.53, 14.17], [4.53, 0.1, 0.82], [8.68, 12.47, 2.63], [7.61, 9.62, 3.18], [0.99, 12.88, 14.56], [7.3, 5.54, 10.68], [10.36, 14.46, 13.1], [13.68, 11.96, 9.5], [10.53, 12.7, 9.89], [0.14, 10.39, 0.19], [1.75, 13.16, 10.85], [0.14, 5.5, 3.5], [6.88, 14.78, 14.33], [3.07, 4.46, 9.54], [10.49, 9.47, 11.28], [5.57, 4.58, 8.32], [11.11, 6.7, 13.52], [14.22, 10.48, 2.93], [14.25, 3.92, 13.72], [1.6, 5.42, 7.44], [0.19, 12.95, 3.58], [11.33, 8.16, 4.23], [10.69, 12.18, 14.63], [8.22, 6.51, 13.37], [11.58, 11.04, 7.84], [5.56, 14.55, 11.88], [4.01, 4.65, 3.27], [13.65, 1.61, 3.01], [1.3, 2.11, 14.3], [3.71, 12.43, 0.21], [1.31, 1.64, 2.13], [6.67, 11.69, 11.96], [12.77, 0.79, 13.68], [3.06, 8.45, 13.71], [9.12, 9.62, 5.79], [6.06, 9.62, 0.66], [6.24, 4.04, 0.86], [8.32, 9.44, 13.09], [13.22, 7.15, 2.1], [9.88, 14.87, 8.19]]}}, "density": {"method": "The volume that VASP's r²SCAN+rVV10 gave after the learned potential's quench.", "known_error": "It was about 4% under the measured density in 32 chalcogenide glasses and films.", "g_per_cm3": 4.79}, "thermal_conductivity": {"method": "Calculated by the harmonic theory of Allen and Feldman, in r²SCAN+rVV10 without spin, by our plane-wave PAW DFT code. That relaxed the cell's atoms again at its volume, to 0.003 eV/Å, and found its force constants by perturbation theory, at 300 eV and Γ. They were interpolated to 4×4×4 wavevectors, with the long-ranged forces of the Born charges. A mode's diffusivity sums its couplings to the others by the heat flux, and we gave that sum's delta function a Gaussian's standard deviation of 0.33 meV, which is four spacings of the lower half of the modes. The modes have Bose–Einstein statistics, and the structure is frozen at every temperature. Anharmonicity, the long free paths of sound waves, any electrons' heat and a film's interfaces are left out.", "known_error": "It usually reads low, and it failed its check on changes. For about 35 chalcogenide glasses and films at room temperature, it gave a median of about 0.75 of the measured value, and 0.6 to 1.15 for eight in ten. Most bulk selenides read about 0.7, as did Ge₂Sb₂Te₅, the best-measured film, while one laboratory's films and two Te-rich glasses mostly read high. It followed the changes among bulk Ge–Ga–Se glasses, but among like tellurides it did worse than assuming none. Other temperatures are unchecked, and many such glasses soften or crystallise below 600 K.", "cautions": ["Some of these results are doubtful; see the notes after them."], "at_300_k_w_per_m_k": 0.139, "along_x_y_and_z_at_300_k_w_per_m_k": [0.131, 0.16, 0.127], "by_temperature_w_per_m_k": {"100 K": 0.13, "150 K": 0.136, "200 K": 0.138, "250 K": 0.139, "300 K": 0.139, "400 K": 0.14, "500 K": 0.14, "600 K": 0.14}, "notes_on_the_results": {"cautions": ["In this cell, some interpolated modes away from Γ are imaginary, and are left out."]}}, "dielectric_response": {"method": "Perturbation theory in r²SCAN+rVV10 by our DFT code, on one shifted k-point, with the ions' part from the harmonic modes at Γ. One soft mode can dominate that part in a cell.", "known_error": "These weren't checked against measurements, and defect levels in a quenched cell's gap can inflate them. In 99 chalcogenide cells the electronic constant was a median 6% above that of a method in VASP, and the static one 9%. In this cell, the program warned that the k-points may be too few for this response.", "electronic_dielectric_constant": 12.5, "static_dielectric_constant": 27.8, "mean_born_charges_e": {"Ge": 2.63, "P": 1.08, "Se": -1.4, "Te": 0.44}}, "run_times": ["r²SCAN+rVV10 relaxation, perturbation theory with a field and Allen–Feldman sums in our DFT code (103 atoms): 2,865 s on 16 vCPUs (AMD EPYC)."]}